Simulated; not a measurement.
{"defect": "a vacancy of O", "place": "4.7 Å into the amorphous Al₂O₃ from interface 1, the upper As-terminated (001) face of GaAs under Al₂O₃", "stack": "Al₂O₃ on As-terminated GaAs(001)", "series": ["the O vacancy in a stack of Al₂O₃ on As-terminated GaAs(001), by its depth at interface 1, the upper As-terminated (001) face of GaAs under Al₂O₃"], "model": "The clean cell has 242 atoms and is 11.3 × 11.3 Å in the plane. It repeats 19 Å of GaAs and 12 Å of amorphous Al₂O₃, with no vacuum. The cell is a periodic stack of 19 Å of GaAs(001), at its own r²SCAN lattice in the plane, and 12 Å of amorphous Al₂O₃, of about 3.1 g/cm³. The channel's two faces have 12 As–Al and 4 As–H bonds, and 4 As–As between their own atoms. The film has just enough oxygen to close every shell. The learned potentials NEP89 and PET-MAD melted the film and cooled it over about 110 ps, with restraints that kept the faces' chosen bonds, the layers and a small dipole, and kept it from crystallising. It was chosen from several such quenches for a clean gap and a weak field in the channel, in r²SCAN. r²SCAN made and undid 24 defects in it, to let it settle, and relaxed its atoms and its period. A real interface has many local structures, and this is only one model. Its faces' As was allowed to bond to the film's metal but not to O, which sets a large dipole. Eight As atoms there are threefold. In HSE06 the film's bands, and probably its defects' levels with them, lie 1.0 eV lower against the channel than on a cation-terminated (001) face, and the barrier for electrons is 0.4 eV in place of 1.4. Measured barriers are nearer the latter.", "method": "Plane-wave PAW DFT in our DFT code, with waves that fade out about a cutoff of 510 eV and end at 561, the one k-point (¼, ¼, ¼) and 0.01 eV of Gaussian smearing. The meta-GGA r²SCAN and the screened hybrid HSE06 each relaxed all the atoms, at a fixed lattice. The learned potential PET-MAD, which knows no charge, relaxed 48 starts near this site and proposed 12 forms. Rough neutral single points, and then the relaxed states' orbitals, suggested which charges could be stable with the Fermi level between about -1.6 and 1.5 eV on HSE06's scale below. No charge past ±4 was tried, nor past ±2 in a cell that differs from the clean one only by an O atom or an added H. r²SCAN relaxed the likeliest forms, and some that were built by rule, with the charge +2, +1 or 0. In each charge that it held, it also relaxed any new form among the lowest two that another learned potential found from those forms and 32 or more distortions. That search had two rounds, whose starts and forms are counted together, repeats included. The second had more and other distortions, and handed up to twice as many forms to r²SCAN. HSE06 relaxed the lowest of them and further starts, with the charge +2, +1 or 0. Each charge's lowest state was then solved again, in every functional, with a free spin and a search for lower electronic states. A charge counts only if it stays at the defect. Its periodic images are removed by this study's own solution of Komsa and Pasquarello's model, with a Gaussian charge and a fitted dipole between layers of calculated permittivity, lined up at the far atoms. As a check, HSE06 relaxed each state again in a cell of twice the area, without that search. A layer's band edges are calculated apart, in the same functional on a k-mesh, and lined up by the potential at its inner atoms. They are the bulk material's, and lack a thin layer's confinement, though a monolayer's are those of the lone sheet. A crystal's have r²SCAN's shift from spin–orbit coupling, which nothing else has, and a glass's lie in the tails of its bands. No energy has vibrations or temperature.", "known_errors": "Against 10 measured levels of dangling bonds at Si and SiC under SiO₂, HSE06 was 0.58 eV off on average (28% of the gap). That failed our check, as it did no better between like cases than predicting no change. On Si its +1/0 levels were on average 0.31 eV too low (28%), and its 0/−1 levels 0.13 eV too high (12%). On SiC those of a C adatom over a second-layer C, which may not be the measured centre, were 2.01 eV too high (62%). Against 46 measured levels of main-group defects in bulk crystals, placed in the middle of such stacks' channels, HSE06 gave a value for 43, and was 0.13 eV off on average (7% of the gap). That missed our marks, but beat predicting no change between like cases. Against 24 measured levels of transition metals placed likewise, HSE06 was 0.18 eV off on average (13% of the gap). That passed our check. Against 9 measured levels in insulators, which are less surely assigned, HSE06 gave a value for 7, and was 0.54 eV off on average (8% of the insulator's calculated gap), mostly too low. That missed our marks, but beat predicting no change between like cases. Against 36 measured valence offsets at insulators, HSE06 was 0.73 eV off on average (36% of their size), mostly too low. That missed our marks, but beat predicting no change between like cases. HSE06's isotropic hyperfine couplings were a median of 22% from 9 measured ones. That missed our marks, but beat predicting no change between like cases. This stack's HSE06 barrier for holes from GaAs into amorphous Al₂O₃, as a mean over its interfaces, is 1.01 eV (36%) over the median of 3 laboratories' measurements, which span 0.7 eV. This stack's HSE06 barrier for electrons from the valence edge of GaAs into amorphous Al₂O₃, as a mean over its interfaces, is 1.87 eV (54%) under the median of 2 laboratories' measurements. A 4×4 k-mesh moved r²SCAN's formation energies of seven defects by up to 0.03 eV (about 1%) in a stack on Si that is 12 Å wide, and a Si vacancy's by 0.18 eV (about 5%) in one of 11 Å. The search for forms had one round unless the method says two, and it can miss a lower one, above all in a glass. After one round, a harder search put some charge over 0.1 eV lower in r²SCAN in 18 of 70 random defects, by 0.55 eV on average (19% of those formation energies) and up to 1.3. After two, a third round did so in 8 of 50 others, by 0.47 eV on average (23% of those formation energies) and up to 1.0. A state with fewer than two unpaired electrons had our DFT code's light search for lower electronic states, and its standard one lowered none of 180 such states. In 139 defects, VASP's r²SCAN levels on the same structures differed by 0.02 eV on average (0.8% of the first layer's HSE06 gap).", "notes": ["No vacancy was annealed. An ionic glass can close up around an ionised one, so charge +2 may reach lower forms, which would raise its levels. In two bulk cells of amorphous IGZO, anneals gained 0.5 to 0.9 eV, though much of that may have been the glass's own ageing.", "The defect may have further levels in its own layer's wider gap, since a charge whose orbital lies in the bands of GaAs can't be kept on it here.", "At a level outside the gap of GaAs, one of the two charges would in time give its carrier to those bands. It stays at the defect here, since this thin cell's gap is wider or its own atoms hold it.", "In the cell of twice the area, the stack rearranged far from the defect in charge +2 and +1, so that gives no check."], "conventions": "Edges, levels and orbitals count from each functional's own valence edge of GaAs, where that layer comes nearest to the defect. A formation energy has the Fermi level there, and exchanges atoms with O₂ molecules. Atoms keep their numbers in the clean stack. The near atoms' places count from the defect's centre, with z across the layers. Each is at its periodic image nearest that, so a bond may cross the cell's edge. An IAO charge is an atom's charge in our DFT code's intrinsic atomic orbitals. A distortion includes any shift of whole layers against each other, which so small a cell can exaggerate.", "the_site_in_the_clean_stack_in_HSE06": {"atoms": [{"atom": "O228", "bonds_angstrom": ["Al 1.657", "Al 1.669"], "bond_angles_degrees": [166.6], "iao_charge": -0.93}], "distances_between_its_neighbours_angstrom": [3.3]}, "band_edges_eV": {"HSE06": {"GaAs": {"valence": 0.0, "conduction": 1.25}, "amorphous Al₂O₃": {"valence": -3.91, "conduction": 1.53}}, "HISS": {"GaAs": {"valence": 0.0, "conduction": 1.62}, "amorphous Al₂O₃": {"valence": -4.51, "conduction": 2.0}}, "TASK": {"GaAs": {"valence": 0.0, "conduction": 1.56}, "amorphous Al₂O₃": {"valence": -3.64, "conduction": 2.48}}, "r²SCAN": {"GaAs": {"valence": 0.0, "conduction": 0.85}, "amorphous Al₂O₃": {"valence": -3.28, "conduction": 1.1}}, "G₀W₀ from HSE06, in the bulk crystal, on HSE06's scale, with no like correction to the defect's levels": {"known_error": "G₀W₀'s edges aren't shown to be better than the hybrids'. It has no vertex terms or vibrations, its gap of Si is 1.41 eV, or 26% over the 1.12 measured at room temperature, and a start from r²SCAN made seven crystals' gaps 6 to 15% narrower.", "GaAs": {"valence": -0.58, "conduction": 0.91}}}, "lowest held charges as the Fermi level rises through the gap of GaAs": {"HSE06": ["0"], "HISS": ["0"], "TASK": ["0"], "r²SCAN": ["0"]}, "charge_transition_levels": [{"charges": "+2/+1", "eV": {"HSE06": -0.19, "HISS": -0.09, "TASK": -0.33}, "against GaAs": {"under the valence edge": ["HSE06", "HISS", "TASK", "r²SCAN"]}, "in_HSE06": {"both_charges_can_be_the_lowest": false, "note": "The two charges differ in their bonds, so the distortion and any relaxation energy include that rebonding, which may have a barrier.", "from the edges of GaAs, eV": {"over_valence": -0.19, "under_conduction": 1.43}, "from the edges of amorphous Al₂O₃, eV": {"over_valence": 3.72, "under_conduction": 1.71}}}, {"charges": "+2/0", "eV": {"HSE06": -0.6, "HISS": -0.44, "TASK": -0.66, "r²SCAN": -0.83}, "against GaAs": {"under the valence edge": ["HSE06", "HISS", "TASK", "r²SCAN"]}, "in_HSE06": {"both_charges_can_be_the_lowest": true, "note": "The two charges differ in their bonds, so the distortion and any relaxation energy include that rebonding, which may have a barrier.", "from the edges of GaAs, eV": {"over_valence": -0.6, "under_conduction": 1.85}, "from the edges of amorphous Al₂O₃, eV": {"over_valence": 3.31, "under_conduction": 2.13}}}, {"charges": "+1/0", "eV": {"HSE06": -1.02, "HISS": -0.78, "TASK": -0.99, "r²SCAN": -1.17}, "against GaAs": {"under the valence edge": ["HSE06", "HISS", "TASK", "r²SCAN"]}, "in_HSE06": {"both_charges_can_be_the_lowest": false, "note": "The two charges differ in their bonds, so the distortion and any relaxation energy include that rebonding, which may have a barrier.", "from the edges of GaAs, eV": {"over_valence": -1.02, "under_conduction": 2.27}, "from the edges of amorphous Al₂O₃, eV": {"over_valence": 2.89, "under_conduction": 2.55}, "at the fixed atoms of charge +1": {"vertical_level_eV": 1.22, "relaxation_energy_eV": 2.24}}}], "U = E(q+1) + E(q−1) − 2E(q), in eV, by q": {"+1": {"HSE06": -0.84, "HISS": -0.69}}, "charge_states": [{"charge": "+2", "formation_energy_eV": {"HSE06": 6.45, "HISS": 6.55, "r²SCAN": 7.2}, "in_HSE06": {"net_spin_moment_mu_B": 0, "atoms": [{"atom": "Al114", "bonds_angstrom": {"O136": 1.739, "O229": 1.798, "O201": 1.855, "O175": 1.9}, "bond_angles_degrees": [88.9, 94.4, 100.2, 101.4, 126.8, 130.2], "iao_charge": 1.37, "iao_charge_in_the_clean_stack": 1.35}, {"atom": "Al226", "bonds_angstrom": {"O241": 1.761, "O205": 1.766, "O129": 1.781, "O172": 1.813}, "bond_angles_degrees": [93.2, 99.1, 100.0, 108.2, 121.7, 124.9], "iao_charge": 1.35, "iao_charge_in_the_clean_stack": 1.33}, {"atom": "Al127", "bonds_angstrom": {"O193": 1.794, "O176": 1.799, "O183": 1.896, "As97": 2.523}, "bond_angles_degrees": [83.8, 97.5, 101.1, 104.3, 133.0, 143.5], "iao_charge": 1.14, "iao_charge_in_the_clean_stack": 1.21}, {"atom": "O136", "bonds_angstrom": {"Al114": 1.739, "Al110": 1.759}, "bond_angles_degrees": [91.8], "iao_charge": -0.94, "iao_charge_in_the_clean_stack": -0.9}, {"atom": "O155", "bonds_angstrom": {"Al242": 1.795, "Al206": 1.863, "Al119": 1.876}, "bond_angles_degrees": [91.2, 97.2, 159.7], "iao_charge": -0.92, "iao_charge_in_the_clean_stack": -0.89}, {"atom": "O132", "bonds_angstrom": {"Al141": 1.704, "Al231": 1.737}, "bond_angles_degrees": [144.5], "iao_charge": -0.92, "iao_charge_in_the_clean_stack": -0.92}, {"atom": "Al174", "bonds_angstrom": {"O205": 1.774, "O147": 1.792, "O203": 1.792, "O175": 1.885}, "bond_angles_degrees": [98.1, 98.4, 102.4, 104.5, 105.7, 143.1], "iao_charge": 1.37, "iao_charge_in_the_clean_stack": 1.34}, {"atom": "O138", "bonds_angstrom": {"Al171": 1.758, "Al231": 1.766, "Al209": 1.829}, "bond_angles_degrees": [111.8, 116.7, 126.1], "iao_charge": -0.91, "iao_charge_in_the_clean_stack": -0.87}], "distances_across_the_defect_angstrom": {"Al114–Al226": 4.47}, "new_bonds_angstrom": {"As97–Al127": 2.52, "Al114–O175": 1.9, "Al119–O155": 1.88, "O125–Al217": 2.13, "Al159–O166": 2.08, "O172–Al226": 1.81, "Al191–O205": 1.95}, "broken_bonds_angstrom": {"Al127–O136": 3.3, "Al127–O155": 3.0, "O132–Al174": 2.57, "O138–Al163": 2.92, "O148–Al214": 2.99, "O172–Al190": 3.41, "O175–Al231": 2.95, "Al180–O194": 3.01, "O193–Al195": 2.88, "O205–Al207": 2.71, "O215–Al223": 2.78}, "largest_move_of_a_host_atom_angstrom": {"within 5 Å": 1.42, "beyond": 0.54}, "included_correction_for_periodic_images_eV": 0.2, "near_atoms_angstrom": {"Al114": [-0.59, 1.35, 0.7], "O175": [0.15, 0.07, 1.9], "O241": [-0.44, -2.03, -0.71], "O136": [-2.11, 1.34, -0.14], "O201": [0.34, 2.59, -0.31], "Al226": [0.96, -2.79, 0.04], "Al174": [-0.61, -1.55, 2.48], "Al124": [-2.12, -2.22, -0.08], "O170": [2.93, 0.57, -0.78], "O155": [-1.29, -0.53, -2.85], "O203": [-2.15, -1.71, 1.59], "O131": [1.96, 2.01, 1.61], "O129": [2.56, -2.04, 0.2], "O205": [0.46, -2.76, 1.73], "Al119": [-0.41, -2.15, -2.51], "O188": [1.1, 1.5, -2.77], "O229": [-1.26, 2.56, 1.84], "Al171": [1.29, 1.08, 2.99], "O189": [1.1, -1.32, -3.16], "Al242": [0.19, 0.15, -3.6], "Al110": [-2.65, 2.78, 0.73], "O132": [-2.17, 0.29, 3.35], "O183": [-1.52, 2.99, -2.52], "Al206": [-3.03, -1.16, -2.69], "Al141": [-3.29, -0.72, 2.54], "Al231": [-1.56, 1.9, 3.46], "O138": [0.14, 2.0, 3.94], "O172": [0.76, -4.59, -0.08], "O147": [-1.06, -2.48, 3.94], "Al127": [-2.91, 1.95, -3.28], "O193": [-3.87, 0.45, -3.07], "O176": [-3.98, 3.05, -2.34], "Al209": [0.31, 2.45, 5.71], "As97": [-2.31, 1.81, -5.72]}}, "higher_forms_without_the_electronic_search": {"r²SCAN": [{"eV_higher": 0.57, "net_spin_moment_mu_B": 0, "new_bonds_angstrom": {"Al159–O166": 2.13, "O172–Al226": 1.81, "Al191–O205": 1.91}, "broken_bonds_angstrom": {"O132–Al174": 2.86, "O148–Al214": 2.73, "O172–Al190": 3.39, "O175–Al231": 2.98, "Al180–O194": 2.95, "O193–Al195": 2.43, "O205–Al207": 2.73, "O215–Al223": 2.8}}]}}, {"charge": "+1", "formation_energy_eV": {"HSE06": 6.27, "HISS": 6.45, "r²SCAN": 6.7}, "in_HSE06": {"net_spin_moment_mu_B": 1, "atoms": [{"atom": "Al114", "bonds_angstrom": {"O229": 1.818, "O136": 1.821, "O201": 1.834}, "bond_angles_degrees": [87.0, 93.8, 101.7], "iao_charge": 0.98, "iao_charge_in_the_clean_stack": 1.35}, {"atom": "Al226", "bonds_angstrom": {"O205": 1.753, "O241": 1.759, "O129": 1.782, "O172": 1.809}, "bond_angles_degrees": [91.6, 100.4, 101.5, 108.8, 122.1, 123.2], "iao_charge": 1.36, "iao_charge_in_the_clean_stack": 1.33}, {"atom": "Al127", "bonds_angstrom": {"O176": 1.798, "O193": 1.802, "O183": 1.88, "O136": 1.925}, "bond_angles_degrees": [84.5, 87.2, 90.4, 99.7, 102.1, 170.3], "iao_charge": 1.2, "iao_charge_in_the_clean_stack": 1.21}, {"atom": "O155", "bonds_angstrom": {"Al242": 1.81, "Al206": 1.896, "Al119": 1.913}, "bond_angles_degrees": [89.7, 94.5, 156.8], "iao_charge": -0.91, "iao_charge_in_the_clean_stack": -0.89}, {"atom": "O132", "bonds_angstrom": {"Al141": 1.692, "Al231": 1.714}, "bond_angles_degrees": [139.6], "iao_charge": -0.93, "iao_charge_in_the_clean_stack": -0.92}, {"atom": "Al174", "bonds_angstrom": {"O175": 1.696, "O147": 1.761, "O205": 1.768, "O203": 1.84}, "bond_angles_degrees": [97.1, 101.0, 101.7, 108.0, 118.5, 126.7], "iao_charge": 1.36, "iao_charge_in_the_clean_stack": 1.34}, {"atom": "O138", "bonds_angstrom": {"Al231": 1.815, "Al171": 1.83, "Al209": 1.904}, "bond_angles_degrees": [109.4, 111.4, 113.5], "iao_charge": -0.88, "iao_charge_in_the_clean_stack": -0.87}, {"atom": "Al163", "bonds_angstrom": {"O236": 1.754, "O199": 1.82, "O157": 1.837, "O148": 1.848}, "bond_angles_degrees": [88.3, 94.4, 96.4, 100.4, 111.0, 151.4], "iao_charge": 1.35, "iao_charge_in_the_clean_stack": 1.33}], "distances_across_the_defect_angstrom": {"Al114–Al226": 4.56}, "new_bonds_angstrom": {"Al119–O155": 1.91, "O125–Al217": 2.24, "Al159–O166": 2.11, "O172–Al226": 1.81, "Al191–O205": 1.9}, "broken_bonds_angstrom": {"Al127–O155": 2.72, "O132–Al174": 2.87, "O138–Al163": 2.37, "O148–Al214": 2.76, "O172–Al190": 3.39, "O175–Al231": 2.96, "Al180–O194": 2.99, "O193–Al195": 2.71, "O205–Al207": 2.73, "O215–Al223": 2.77}, "largest_move_of_a_host_atom_angstrom": {"within 5 Å": 1.45, "beyond": 0.48}, "hirshfeld_spins": {"Al114": 0.6}, "hyperfine_couplings_MHz": [{"atom": "Al114", "isotope": "Al-27", "isotropic": 1444.2, "principal_values": [1398.5, 1399.0, 1535.0]}, {"atom": "O136", "isotope": "O-17", "isotropic": -46.1, "principal_values": [-59.0, -40.0, -39.4]}, {"atom": "O201", "isotope": "O-17", "isotropic": -44.5, "principal_values": [-55.9, -39.0, -38.7]}, {"atom": "O229", "isotope": "O-17", "isotropic": -35.2, "principal_values": [-44.8, -30.5, -30.1]}], "localised_orbitals": [{"eV": -1.51, "spin": "up", "filling": 1.0, "share_on_the_near_atoms": 0.4, "largest_shares": {"Al114": 0.26, "As98": 0.04}}, {"eV": 1.05, "spin": "down", "filling": 0.0, "share_on_the_near_atoms": 0.65, "largest_shares": {"Al114": 0.35}}], "included_correction_for_periodic_images_eV": 0.05, "near_atoms_angstrom": {"Al114": [-0.75, 1.39, 0.02], "O241": [-0.44, -2.07, -0.68], "O175": [0.43, -0.29, 2.72], "O201": [0.24, 2.83, -0.53], "Al226": [0.95, -2.85, 0.08], "Al124": [-2.08, -2.16, 0.02], "O136": [-2.35, 1.71, -0.78], "O131": [1.82, 1.91, 1.48], "O229": [-1.42, 2.25, 1.48], "O170": [2.91, 0.58, -0.81], "O155": [-1.29, -0.4, -2.76], "O203": [-2.08, -1.66, 1.69], "Al174": [-0.5, -1.7, 2.65], "Al119": [-0.4, -2.07, -2.46], "O129": [2.54, -2.05, 0.25], "O205": [0.41, -2.92, 1.74], "O188": [1.11, 1.61, -2.84], "Al171": [1.36, 1.1, 3.06], "O189": [1.11, -1.24, -3.12], "Al242": [0.19, 0.22, -3.6], "Al231": [-1.5, 1.89, 3.21], "O132": [-2.3, 0.39, 3.43], "Al206": [-3.03, -1.13, -2.62], "Al141": [-3.28, -0.69, 2.57], "Al127": [-2.79, 1.86, -2.65], "O138": [0.18, 2.3, 3.76], "O183": [-1.49, 3.22, -2.66], "O172": [0.78, -4.64, -0.11], "O193": [-3.91, 0.47, -2.9], "O147": [-1.1, -2.64, 4.01], "O199": [0.81, 4.62, 1.87], "O176": [-3.99, 3.15, -2.27], "Al163": [0.74, 4.6, 3.69], "Al209": [0.27, 2.44, 5.66], "O236": [0.2, -5.07, 3.64], "O148": [-0.13, 4.22, 5.28], "O157": [2.54, 4.85, 3.97]}}, "higher_forms_without_the_electronic_search": {"HSE06": [{"eV_higher": 0.14, "net_spin_moment_mu_B": 1, "new_bonds_angstrom": {"O125–Al217": 2.25, "Al159–O166": 2.11, "O172–Al226": 1.82, "Al191–O205": 1.89}, "broken_bonds_angstrom": {"O132–Al174": 2.85, "O138–Al163": 2.38, "O148–Al214": 2.78, "O172–Al190": 3.39, "O175–Al231": 3.01, "Al180–O194": 2.96, "O205–Al207": 2.78, "O215–Al223": 2.78}}], "r²SCAN": [{"eV_higher": 0.12, "net_spin_moment_mu_B": 1, "new_bonds_angstrom": {"O125–Al217": 2.27, "Al159–O166": 2.13, "O172–Al226": 1.82, "Al191–O205": 1.91}, "broken_bonds_angstrom": {"O132–Al174": 2.86, "O148–Al214": 2.74, "O172–Al190": 3.39, "O175–Al231": 2.99, "Al180–O194": 2.98, "O205–Al207": 2.75, "O215–Al223": 2.81}}]}}, {"charge": "0", "formation_energy_eV": {"HSE06": 5.25, "HISS": 5.67, "r²SCAN": 5.53}, "in_HSE06": {"net_spin_moment_mu_B": 0, "atoms": [{"atom": "Al114", "bonds_angstrom": {"O229": 1.823, "O201": 1.832, "O136": 1.851, "Al226": 2.686}, "bond_angles_degrees": [83.8, 94.7, 98.9, 115.8, 123.1, 131.5], "iao_charge": 0.91, "iao_charge_in_the_clean_stack": 1.35}, {"atom": "Al226", "bonds_angstrom": {"O205": 1.796, "O129": 1.821, "O241": 1.822, "Al114": 2.686}, "bond_angles_degrees": [86.0, 99.5, 100.7, 113.9, 117.3, 134.5], "iao_charge": 0.95, "iao_charge_in_the_clean_stack": 1.33}, {"atom": "O172", "bonds_angstrom": {"Al128": 1.7, "Al191": 1.746}, "bond_angles_degrees": [165.8], "iao_charge": -0.95, "iao_charge_in_the_clean_stack": -0.91}, {"atom": "Al190", "bonds_angstrom": {"O199": 1.726, "O201": 1.755, "O156": 1.796, "O131": 1.836}, "bond_angles_degrees": [97.7, 102.5, 104.1, 107.6, 116.8, 124.0], "iao_charge": 1.38, "iao_charge_in_the_clean_stack": 1.35}], "distances_across_the_defect_angstrom": {"Al114–Al226": 2.69}, "new_bonds_angstrom": {"Al114–Al226": 2.69}, "broken_bonds_angstrom": {"O172–Al190": 2.75}, "largest_move_of_a_host_atom_angstrom": {"within 5 Å": 0.35, "beyond": 0.35}, "localised_orbitals": [{"eV": -2.62, "spin": "both", "filling": 1.0, "share_on_the_near_atoms": 0.56, "largest_shares": {"Al114": 0.2, "Al226": 0.17, "O241": 0.04}}], "included_correction_for_periodic_images_eV": 0.0, "near_atoms_angstrom": {"Al226": [0.7, -1.1, 0.34], "Al114": [-0.66, 1.21, 0.13], "O241": [-0.43, -2.24, -0.54], "O201": [0.29, 2.63, -0.53], "O205": [0.72, -1.9, 1.95], "O136": [-2.31, 1.6, -0.62], "O129": [2.45, -1.56, 0.23], "O229": [-1.31, 2.12, 1.57], "O131": [1.92, 1.9, 1.5], "Al124": [-2.1, -2.33, 0.08], "O175": [0.12, 0.32, 3.14], "O155": [-1.58, 0.04, -2.75], "Al174": [-0.71, -1.24, 2.89], "O170": [3.05, 0.73, -0.84], "O203": [-2.12, -1.77, 1.73], "O188": [1.14, 1.39, -2.85], "O189": [0.91, -1.46, -2.97], "Al190": [1.36, 3.41, 0.62], "O156": [2.81, 3.96, -0.28], "O199": [0.82, 4.41, 1.92], "Al191": [0.45, -5.16, 1.59], "O172": [0.63, -5.39, -0.13], "Al128": [0.41, -5.48, -1.81]}}, "change of HSE06's formation energy in a cell of twice the area, eV": -0.01, "higher_forms_without_the_electronic_search": {"r²SCAN": [{"eV_higher": 0.05, "net_spin_moment_mu_B": 0, "new_bonds_angstrom": {"Al114–O131": 1.87, "Al114–Al226": 2.58, "O136–Al195": 2.17}, "broken_bonds_angstrom": {"Al114–O136": 3.19, "O131–Al190": 2.87, "Al180–O194": 2.74, "O215–Al223": 2.66}}, {"eV_higher": 1.53, "net_spin_moment_mu_B": 0, "new_bonds_angstrom": {"Al119–O155": 1.92, "Al159–O166": 2.13, "O172–Al226": 1.82, "Al191–O205": 1.91}, "broken_bonds_angstrom": {"Al127–O155": 2.77, "O132–Al174": 2.84, "O138–Al163": 2.31, "O148–Al214": 2.74, "O172–Al190": 3.41, "O175–Al231": 3.07, "Al180–O194": 2.95, "O193–Al195": 2.7, "O205–Al207": 2.71, "O215–Al223": 2.79}}, {"eV_higher": 1.57, "net_spin_moment_mu_B": 0, "new_bonds_angstrom": {"Al159–O166": 2.13, "O172–Al226": 1.82, "Al191–O205": 1.91}, "broken_bonds_angstrom": {"O132–Al174": 2.81, "O138–Al163": 2.33, "O148–Al214": 2.75, "O172–Al190": 3.41, "O175–Al231": 3.11, "Al180–O194": 2.91, "O205–Al207": 2.76, "O215–Al223": 2.8}}, {"eV_higher": 1.71, "net_spin_moment_mu_B": 0, "new_bonds_angstrom": {"O172–Al226": 1.84}, "broken_bonds_angstrom": {"O132–Al174": 2.73, "O172–Al190": 3.51, "Al180–O194": 2.82, "O215–Al223": 2.71}}]}}], "to_add_to_HSE06's_formation_energies_eV": {"with O from amorphous Al₂O₃ that is in equilibrium with the element Al": -5.0}, "agreement_of_the_functionals": {"formation_energies_of_one_sign": "3 of 3"}, "run_times": ["r²SCAN relaxation in our DFT code, 22 runs (241 to 242 atoms): 146 to 968 s each on 16 vCPUs (AMD EPYC, AMD EPYC 9755, Intel Xeon, Intel Xeon 6975P-C, Intel Xeon Platinum 8488C).", "search of the defect's forms with the learned potential PET-MAD, 2 runs (241 atoms): 261 to 269 s each on 16 vCPUs (Intel Xeon).", "r²SCAN single point with a search for lower states in our DFT code, 6 runs (241 to 242 atoms): 100 to 928 s each on 32 vCPUs (AMD EPYC, Intel Xeon).", "r²SCAN rough single points on the proposed forms in our DFT code, 3 runs (241 atoms): 73 to 228 s each on 16 vCPUs (AMD EPYC).", "relaxations with a learned potential, and not DFT, 6 runs (241 atoms): 7 to 14 s each on one shared H100.", "r²SCAN single point with a search for lower states in our DFT code (241 atoms): 15 s on one H100.", "HSE06 relaxation in our DFT code, 2 runs (242 to 484 atoms): 32 to 51 s each on one H200.", "HSE06 single point with a search for lower states in our DFT code (242 atoms): 48 s on one H200.", "HSE06 relaxation in our DFT code, 4 runs (241 to 483 atoms): 20 to 138 s each on one H100.", "HSE06 relaxation in our DFT code, 3 runs (241 atoms): 332 to 1,488 s each on 32 vCPUs (Intel Xeon).", "HSE06 single point with a search for lower states in our DFT code (241 atoms): 47 s on one H100.", "HSE06 single point with a search for lower states in our DFT code, 3 runs (241 atoms): 1,011 to 2,232 s each on 32 vCPUs (AMD EPYC, Intel Xeon).", "HISS single point with a search for lower states in our DFT code (241 atoms): 60 s on one H100.", "HISS single point with a search for lower states in our DFT code (242 atoms): 74 s on one H200.", "HISS single point with a search for lower states in our DFT code, 2 runs (241 atoms): 996 to 1,143 s each on 32 vCPUs (AMD EPYC, Intel Xeon).", "TASK single point with a search for lower states in our DFT code (241 atoms): 14 s on one H100.", "TASK single point with a search for lower states in our DFT code, 3 runs (241 to 242 atoms): 99 to 304 s each on 32 vCPUs (AMD EPYC).", "r²SCAN relaxation in our DFT code (242 atoms): 15 s on one H100."]}